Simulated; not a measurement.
{"formula": "SrMgZnIn2", "space_group": "I4mm", "property": "plasma frequency and Fermi velocity", "method": {"name": "r²SCAN", "program": "The DFT code and BoltzTraP2 26.3.1", "known_error": "In our tests on 28 metals, its plasma frequencies missed the measured ones by 13% in the median and were mostly too high, most of all in the magnets Fe and FeSn, at 1.7 and 2.6 times the measured."}, "notes": ["BoltzTraP2 interpolated the bands from 153 irreducible k-points. The sums over the Fermi surface are at 300 K, without spin–orbit coupling. The plasma frequency is Drude's, unscreened. All electrons are taken to have one mean free path λ, which isn't calculated. Correlations that make electrons heavier are left out."], "structure": {"cell": {"a": 4.581, "c": 12.257}, "sites": [["Sr", "2a", 0, 0, 0], ["Mg", "2a", 0, 0, 0.3848], ["Zn", "2a", 0, 0, 0.601], ["In", "4b", 0, 0.5, 0.2346]], "relaxed_in": "r²SCAN", "starting_structure": "a calculated one from the Open Quantum Materials Database"}, "values": {"plasma_frequency_eV": 5.69, "rms_fermi_velocity_1e5_m_per_s": 8.67, "resistivity_times_mean_free_path_1e-16_ohm_m2": 13.5, "lowest_plasma_frequency_eV": 4.98, "highest_plasma_frequency_eV": 6.02, "resistivity_times_mean_free_path_along_best_axis_1e-16_ohm_m2": 12.2, "resistivity_times_mean_free_path_along_worst_axis_1e-16_ohm_m2": 17.2}, "ground_state": {"method": "r²SCAN", "program": "dft", "energy_above_hull_meV_per_atom": 102, "magnetic_order": "none"}, "notes_on_the_results": {"notes": ["The plasma frequency is 6.02 eV in the ab plane and 4.98 along c, with a root mean square of 5.69. On their own k-mesh, these sums have 0.42 states per eV and atom at the Fermi level.", "The resistivity times λ is 12.2 × 10⁻¹⁶ Ω m² in the ab plane and 17.2 along c, with a harmonic mean of 13.5."]}, "run_times": {"this_property": ["r²SCAN single point with band energies, 3 runs (5 atoms, 400 k-points): from 19 s (bands at 65 k-points) to 35 s (bands at 320 k-points) on 4 vCPUs (Intel Xeon), summing to 84 s.", "BoltzTraP2, band interpolation and Boltzmann transport, 2 runs (5 atoms, 4 bands): 8 s (65 irreducible k-points) and 9 s (153 irreducible k-points) on 4 vCPUs (AMD EPYC).", "Together these used 6.7 vCPU-minutes."]}}